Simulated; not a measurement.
{"formula": "C30H36Br2N2O4", "space_group": "P-1", "property": "electric field gradients and quadrupole couplings", "method": {"name": "r²SCAN+rVV10", "program": "dft", "known_error": "In our tests on 74 crystals, 83 quadrupole couplings of various elements lay typically 10% from the measured ones, and within 25% four times in five, though small ones can be far off."}, "notes": ["The gradients are for atoms at rest. Vzz is the tensor's principal value of largest size. A coupling is the size of eQVzz/h, for the isotope's tabulated quadrupole moment Q (Stone, IAEA, INDC(NDS)-0833, 2021). A site's number counts its element's sites in the structure's order.", "Our tests had no ²H, and no ¹⁴N in a molecule. Where water or a CH₃, NH₃ or NH₄ group turns, a measured coupling is an average, and can be far smaller."], "caution": "Some of these results are doubtful; see the notes after them.", "values": {"sites": {"C1": {"Vzz_1e21_V_per_m2": 2.58, "asymmetry": 0.15}, "C2": {"Vzz_1e21_V_per_m2": 3.23, "asymmetry": 0.66}, "C3": {"Vzz_1e21_V_per_m2": 2.44, "asymmetry": 0.4}, "C4": {"Vzz_1e21_V_per_m2": 0.71, "asymmetry": 0.94}, "C5": {"Vzz_1e21_V_per_m2": -0.31, "asymmetry": 0.52}, "C6": {"Vzz_1e21_V_per_m2": -0.24, "asymmetry": 0.52}, "C7": {"Vzz_1e21_V_per_m2": 0.4, "asymmetry": 0.37}, "C8": {"Vzz_1e21_V_per_m2": -0.27, "asymmetry": 0.76}, "C9": {"Vzz_1e21_V_per_m2": 3.87, "asymmetry": 0.29}, "C10": {"Vzz_1e21_V_per_m2": 1.75, "asymmetry": 0.24}, "C11": {"Vzz_1e21_V_per_m2": -0.3, "asymmetry": 0.38}, "C12": {"Vzz_1e21_V_per_m2": -0.33, "asymmetry": 0.53}, "C13": {"Vzz_1e21_V_per_m2": 3.57, "asymmetry": 0.41}, "C14": {"Vzz_1e21_V_per_m2": 2.95, "asymmetry": 0.72}, "C15": {"Vzz_1e21_V_per_m2": -3.26, "asymmetry": 0.23}, "H1": {"Vzz_1e21_V_per_m2": 2.71, "asymmetry": 0.02, "isotope": "2H", "quadrupole_coupling_size_MHz": 0.187, "highest_NQR_line_MHz": 0.142}, "H2": {"Vzz_1e21_V_per_m2": 2.8, "asymmetry": 0.02, "isotope": "2H", "quadrupole_coupling_size_MHz": 0.193, "highest_NQR_line_MHz": 0.146}, "H3": {"Vzz_1e21_V_per_m2": 2.72, "asymmetry": 0.02, "isotope": "2H", "quadrupole_coupling_size_MHz": 0.188, "highest_NQR_line_MHz": 0.142}, "H4": {"Vzz_1e21_V_per_m2": 2.73, "asymmetry": 0.03, "isotope": "2H", "quadrupole_coupling_size_MHz": 0.189, "highest_NQR_line_MHz": 0.143}, "H5": {"Vzz_1e21_V_per_m2": 2.72, "asymmetry": 0.03, "isotope": "2H", "quadrupole_coupling_size_MHz": 0.188, "highest_NQR_line_MHz": 0.142}, "H6": {"Vzz_1e21_V_per_m2": 2.71, "asymmetry": 0.07, "isotope": "2H", "quadrupole_coupling_size_MHz": 0.187, "highest_NQR_line_MHz": 0.144}, "H7": {"Vzz_1e21_V_per_m2": 2.7, "asymmetry": 0.02, "isotope": "2H", "quadrupole_coupling_size_MHz": 0.187, "highest_NQR_line_MHz": 0.141}, "H8": {"Vzz_1e21_V_per_m2": 2.73, "asymmetry": 0.02, "isotope": "2H", "quadrupole_coupling_size_MHz": 0.189, "highest_NQR_line_MHz": 0.143}, "H9": {"Vzz_1e21_V_per_m2": 2.73, "asymmetry": 0.03, "isotope": "2H", "quadrupole_coupling_size_MHz": 0.189, "highest_NQR_line_MHz": 0.143}, "H10": {"Vzz_1e21_V_per_m2": 2.71, "asymmetry": 0.02, "isotope": "2H", "quadrupole_coupling_size_MHz": 0.187, "highest_NQR_line_MHz": 0.142}, "H11": {"Vzz_1e21_V_per_m2": 2.71, "asymmetry": 0.02, "isotope": "2H", "quadrupole_coupling_size_MHz": 0.187, "highest_NQR_line_MHz": 0.142}, "H12": {"Vzz_1e21_V_per_m2": 2.81, "asymmetry": 0.02, "isotope": "2H", "quadrupole_coupling_size_MHz": 0.194, "highest_NQR_line_MHz": 0.147}, "H13": {"Vzz_1e21_V_per_m2": 2.82, "asymmetry": 0.02, "isotope": "2H", "quadrupole_coupling_size_MHz": 0.195, "highest_NQR_line_MHz": 0.147}, "H14": {"Vzz_1e21_V_per_m2": 2.65, "asymmetry": 0.04, "isotope": "2H", "quadrupole_coupling_size_MHz": 0.183, "highest_NQR_line_MHz": 0.139}, "H15": {"Vzz_1e21_V_per_m2": 2.7, "asymmetry": 0.03, "isotope": "2H", "quadrupole_coupling_size_MHz": 0.187, "highest_NQR_line_MHz": 0.141}, "H16": {"Vzz_1e21_V_per_m2": 2.73, "asymmetry": 0.08, "isotope": "2H", "quadrupole_coupling_size_MHz": 0.188, "highest_NQR_line_MHz": 0.145}, "H17": {"Vzz_1e21_V_per_m2": 2.73, "asymmetry": 0.02, "isotope": "2H", "quadrupole_coupling_size_MHz": 0.189, "highest_NQR_line_MHz": 0.143}, "H18": {"Vzz_1e21_V_per_m2": 2.7, "asymmetry": 0.03, "isotope": "2H", "quadrupole_coupling_size_MHz": 0.187, "highest_NQR_line_MHz": 0.141}, "O1": {"Vzz_1e21_V_per_m2": -15.7, "asymmetry": 0.09, "isotope": "17O", "quadrupole_coupling_size_MHz": 9.7, "highest_NQR_line_MHz": 2.91}, "O2": {"Vzz_1e21_V_per_m2": -16.6, "asymmetry": 0.08, "isotope": "17O", "quadrupole_coupling_size_MHz": 10.3, "highest_NQR_line_MHz": 3.08}, "N": {"Vzz_1e21_V_per_m2": -6.19, "asymmetry": 0.07, "isotope": "14N", "quadrupole_coupling_size_MHz": 3.06, "highest_NQR_line_MHz": 2.35}, "Br": {"Vzz_1e21_V_per_m2": 79.7, "asymmetry": 0.29, "Vzz_axis": "towards a neighbouring C", "isotope": "79Br", "quadrupole_coupling_size_MHz": 595, "highest_NQR_line_MHz": 302}}}, "structure": {"cell": {"a": 4.519, "b": 8.245, "c": 18.203, "alpha": 86.94, "beta": 85, "gamma": 89.33}, "sites": [["C", "2i", 0.0407, 0.0674, 0.4756], ["C", "2i", 0.0559, 0.6438, 0.5666], ["C", "2i", 0.1162, 0.7857, 0.515], ["C", "2i", 0.1523, 0.4622, 0.253], ["C", "2i", 0.168, 0.5907, 0.1226], ["C", "2i", 0.196, 0.7188, 0.9918], ["C", "2i", 0.2342, 0.8443, 0.8607], ["C", "2i", 0.2466, 0.6074, 0.2014], ["C", "2i", 0.2539, 0.4819, 0.3294], ["C", "2i", 0.2707, 0.0554, 0.4179], ["C", "2i", 0.2672, 0.7355, 0.0713], ["C", "2i", 0.3091, 0.8599, 0.9399], ["C", "2i", 0.3364, 0.7725, 0.4583], ["C", "2i", 0.356, 0.2029, 0.3712], ["C", "2i", 0.4098, 0.9055, 0.4092], ["H", "2i", 0.0452, 0.2926, 0.0099], ["H", "2i", -0.0062, 0.8452, 0.8569], ["H", "2i", 0.0726, 0.4254, 0.8777], ["H", "2i", 0.089, 0.5524, 0.7431], ["H", "2i", 0.1455, 0.7191, 0.2229], ["H", "2i", 0.1454, 0.5865, 0.3544], ["H", "2i", 0.1632, 0.8467, 0.0925], ["H", "2i", 0.2176, 0.974, 0.9608], ["H", "2i", 0.2485, 0.3508, 0.2307], ["H", "2i", 0.2702, 0.4792, 0.1014], ["H", "2i", 0.292, 0.6047, 0.9718], ["H", "2i", 0.3201, 0.7303, 0.8388], ["H", "2i", 0.3286, 0.9429, 0.8238], ["H", "2i", 0.4552, 0.6584, 0.4527], ["H", "2i", 0.4875, 0.6241, 0.2012], ["H", "2i", 0.4935, 0.4974, 0.3268], ["H", "2i", 0.4496, 0.1313, 0.0586], ["H", "2i", 0.5076, 0.7518, 0.0726], ["O", "2i", 0.2044, 0.5194, 0.5629], ["O", "2i", 0.4268, 0.7915, 0.6735], ["N", "2i", 0.1798, 0.3414, 0.3804], ["Br", "2i", 0.3036, 0.1389, 0.6691]], "relaxed_in": "r²SCAN+rVV10", "starting_structure": "a measured one from the Crystallography Open Database"}, "ground_state": {"method": "r²SCAN+rVV10", "program": "dft", "energy_above_hull_meV_per_atom": 159, "magnetic_order": "none"}, "notes_on_the_results": {"notes": ["By Löwdin's projections, Br's p orbital along the axis of Vzz holds 1.17 electrons, and the two across it 1.92 each on average. These counts move charge from anions to cations, so they compare only between sites with like neighbours, and to about 0.03 electron. In our tests such counts followed large changes of a gradient, but not always those of about 10%.", "Where the asymmetry is near 1, Vzz's sign and axis say little.", "The remaining notes are on the crystal's structure and ground state.", "In our tests on crystals of molecules, so narrow a gap in r²SCAN+rVV10 was typically 25 to 40% narrower than HSE06's, which may itself be too narrow."]}, "run_times": {"this_property": ["r²SCAN+rVV10 single point with electric field gradients (74 atoms, 60 k-points): 22 s on 16 vCPUs (AMD EPYC).", "r²SCAN+rVV10 single point (74 atoms, 60 k-points): 33 s on 16 vCPUs (AMD EPYC).", "Together these used 15 vCPU-minutes."]}}